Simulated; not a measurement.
{"formula": "Ru2VGa", "space_group": "Fm-3m", "property": "Seebeck coefficient against doping and temperature", "of": {"carriers": "holes"}, "method": {"name": "Boltzmann equation at a constant relaxation time, on HSE06's bands with spin–orbit coupling, as our own script fitted them to its levels and r²SCAN's", "program": "The DFT code and BoltzTraP2 26.3.1", "known_error": "In our tests on five undoped semimetals at 300 K, it had the wrong sign in two, and missed the measured coefficients by 8 to 79 μV/K, while it gave another, Fe₂VAl, a false gap of about 1 eV. In later tests with the DFT code on ScAs and WSi₂, whose bands overlap by over 1 eV, it had the right signs, and missed their small coefficients by up to 7 μV/K. Our only test on a doped crystal whose bands overlap by over 0.1 eV in r²SCAN was Cu₃SbSe₄, which is really a semiconductor, and there it missed measured coefficients by up to 370 μV/K."}, "notes": ["Each mass is that of one parabolic band with as many holes and the same conductivity or Seebeck coefficient. Those are of the holes alone, and count the undoped crystal's own among them.", "While one sign of carrier conducts, the coefficient depends on how the relaxation time changes with energy, and not on its length. The second set of values has scattering in proportion to the density of states, which in doped crystals missed measurements by more, nearly always falling short, and sometimes had the wrong sign. Among undoped semimetals it had the measured sign in CoSi, NbP, NbAs, TaAs and ScAs, but on r²SCAN's bands not in Fe₂VAl.", "Doping only moves the Fermi level in the static crystal's bands, which is crude at 10²¹ per cm³. Phonon drag and polarons are left out, and whether the crystal can be so doped or so heated isn't calculated."], "caution": "Some of these results are doubtful; see the notes after them.", "structure": {"cell": {"a": 5.973}, "sites": [["Ru", "8c", 0.25, 0.25, 0.25], ["V", "4a", 0, 0, 0], ["Ga", "4b", 0.5, 0.5, 0.5]], "relaxed_in": "r²SCAN", "starting_structure": "a calculated one from the Materials Cloud three-dimensional crystals database, as copied in the data set Massive Atomic Diversity"}, "values": {"net_doping_per_cm3": [1e+18, 1e+19, 1e+20, 1e+21], "seebeck_coefficient_microvolt_per_K": {"300 K": [-28, 4, 79, 25], "600 K": [-5, 12, 112, 49], "900 K": [16, 26, 97, 72]}, "seebeck_coefficient_with_scattering_by_density_of_states_microvolt_per_K": {"300 K": [55, 56, 7, 11], "600 K": [38, 39, 39, 23], "900 K": [41, 43, 53, 33]}, "conductivity_over_relaxation_time_1e18_per_ohm_m_s": {"300 K": [2.4, 2.4, 7.0, 59], "600 K": [5.0, 5.0, 7.8, 59], "900 K": [8.8, 8.9, 11, 57]}, "undoped_seebeck_coefficient_microvolt_per_K": {"300 K": -31, "600 K": -7, "900 K": 15}, "undoped_seebeck_coefficient_with_scattering_by_density_of_states_microvolt_per_K": {"300 K": 54, "600 K": 37, "900 K": 41}, "undoped_conductivity_over_relaxation_time_1e18_per_ohm_m_s": {"300 K": 2.4, "600 K": 5.0, "900 K": 8.8}, "undoped_carriers_of_each_sign_per_cm3": {"300 K": 1.6e+19, "600 K": 3.8e+19, "900 K": 7.6e+19}, "fermi_level_below_the_valence_band_top_eV": {"300 K": [0.06, 0.08, 0.19, 0.52], "600 K": [0.08, 0.09, 0.17, 0.52], "900 K": [0.1, 0.1, 0.16, 0.5]}, "conductivity_mass_in_electron_masses": {"300 K": [0.34, 0.35, 0.4, 0.47], "600 K": [0.39, 0.39, 0.41, 0.48], "900 K": [0.42, 0.42, 0.43, 0.49]}, "seebeck_mass_in_electron_masses": {"300 K": [0.35, 0.35, 0.6, 0.83], "600 K": [0.52, 0.53, 0.65, 0.83], "900 K": [0.67, 0.67, 0.72, 0.83]}, "highest_power_factor_over_relaxation_time_1e10_W_per_m_K2_s": {"300 K": 5.8, "600 K": 19, "900 K": 33}, "doping_at_that_power_factor_per_cm3": {"300 K": 3e+20, "600 K": 4e+20, "900 K": 5e+20}, "seebeck_coefficient_at_that_power_factor_microvolt_per_K": {"300 K": 58, "600 K": 90, "900 K": 100}, "with_a_coefficient_of_at_least_100_microvolt_per_K": {"highest_power_factor_over_relaxation_time_1e10_W_per_m_K2_s": {"600 K": 18}, "doping_at_that_power_factor_per_cm3": {"600 K": 3e+20}, "seebeck_coefficient_at_that_power_factor_microvolt_per_K": {"600 K": 101}}, "overlap_of_these_bands_eV": 0.06}, "ground_state": {"method": "r²SCAN", "program": "dft", "energy_above_hull_meV_per_atom": 0, "magnetic_order": "none"}, "notes_on_the_results": {"notes": ["The bands are r²SCAN's, corrected by a fit to HSE06's own levels at 56 k-points. Near the edges the fit misses a point that is left out of it by about 8 meV, on average.", "The bands have an overlap of 0.06 eV, against an overlap of 0.77 eV in r²SCAN with spin–orbit coupling. A narrow gap or an overlap can change much with the method, and these results with it.", "Within 0.3 eV of their top, the valence bands have maxima at Γ (one valley) and at Γ (one valley, shared by 2 bands, 0.16 eV lower).", "BoltzTraP2 interpolated the bands from 80 k-points that symmetry leaves distinct, and misses further points in and around the overlap by about 1 meV.", "If the real crystal has a gap, even HSE06 may leave it too narrow or closed, since the structure was relaxed without one, which can move the bonds that set it.", "The undoped crystal's own electrons and holes change the coefficient by 10 μV/K or more up to 10¹⁹ per cm³ at 300 K, up to 10²⁰ at 600 K and up to 10²⁰ at 900 K, and the second set's often at heavier doping and lower temperature too. Those values, of which some even have their sign reversed, hang on the overlap, and on giving electrons and holes the same relaxation time.", "The undoped values hang on the overlap, and the coefficient above all on the assumption that electrons and holes have the same relaxation time. At 300 and 600 K the two sets disagree even in its sign, so the bands alone don't settle it.", "The highest power factor is sought among the dopings of 10¹⁷ to 10²¹ per cm³ that give the coefficient the carriers' own sign, and leave the Fermi level within 0.5 eV of the overlap. At 300 and 600 K its coefficient is under 100 μV/K in size, so the carriers' own conduction of heat would leave a poor thermoelectric."]}, "run_times": {"this_property": ["r²SCAN+SOC single point with band energies, 3 runs (4 atoms, 1,024 k-points): from 9 s (bands at 10 k-points) to 13 s (bands at 35 k-points) on 4 vCPUs (AMD EPYC), summing to 31 s.", "r²SCAN+SOC single point with band energies, 2 runs (4 atoms, 1,024 k-points): 12 s (bands at 149 k-points) and 12 s (bands at 194 k-points) on 16 vCPUs (AMD EPYC).", "Gaussian-process model of a hybrid's correction to the bands, 3 runs: 2 s each on 4 vCPUs (AMD EPYC), summing to 6 s.", "HSE06+SOC single point with band energies, 2 runs (4 atoms, 5×5×5 k-mesh, light settings): 33 s (bands at 26 k-points) and 45 s (bands at 20 k-points) on 16 vCPUs (AMD EPYC).", "BoltzTraP2, band interpolation and Boltzmann transport (4 atoms, 7 bands, 80 irreducible k-points): 9 s on 4 vCPUs (AMD EPYC).", "BoltzTraP2, band interpolation and search for valleys (4 atoms, 7 bands, 80 irreducible k-points): 4 s on 4 vCPUs (AMD EPYC).", "Together these used 31 vCPU-minutes."]}}